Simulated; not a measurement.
{"formula": "KLiYF5", "space_group": "P2_1/c", "property": "Seebeck coefficient against doping and temperature", "of": {"carriers": "holes"}, "method": {"name": "Boltzmann equation at a constant relaxation time, on r²SCAN's bands with spin–orbit coupling", "program": "The DFT code and BoltzTraP2 26.3.1", "known_error": "In our only tests with gaps over 1 eV in r²SCAN, on three oxides and TiCoSb, whose gaps reach 2.2 eV, it fell short of all 14 measured coefficients, typically by a third. Our checks add no k-points between the lines that a note describes, so a value can occasionally be off by several times what they show, above all where many bands cross near an edge, as in a supercell."}, "notes": ["Each mass is that of one parabolic band with as many holes and the same conductivity or Seebeck coefficient.", "While one sign of carrier conducts, the coefficient depends on how the relaxation time changes with energy, and not on its length. The second set of values has scattering in proportion to the density of states, which in doped crystals missed measurements by more, nearly always falling short, and sometimes had the wrong sign.", "Doping only moves the Fermi level in the static crystal's bands, which is crude at 10²¹ per cm³. Phonon drag and polarons are left out, and whether the crystal can be so doped or so heated isn't calculated.", "The remaining notes are on the crystal's structure and ground state.", "The gap of a halide in r²SCAN is typically 25 to 35% too narrow, by our tests."], "caution": "Some of these results are doubtful; see the notes after them.", "structure": {"cell": {"a": 6.447, "b": 11.697, "c": 6.269, "beta": 113.58}, "sites": [["K", "4e", 0.0551, 0.1508, 0.0408], ["Li", "4e", 0.4394, 0.745, 0.5391], ["Y", "4e", 0.3176, 0.5026, 0.18], ["F", "4e", 0.044, 0.5095, 0.8249], ["F", "4e", 0.276, 0.6966, 0.2218], ["F", "4e", 0.2908, 0.175, 0.7834], ["F", "4e", 0.3345, 0.5331, 0.549], ["F", "4e", 0.4619, 0.1058, 0.4627]], "relaxed_in": "r²SCAN", "starting_structure": "a measured one from the Crystallography Open Database"}, "values": {"net_doping_per_cm3": [1e+18, 1e+19, 1e+20, 1e+21], "seebeck_coefficient_microvolt_per_K": {"300 K": [796, 597, 398, 196], "600 K": [835, 637, 438, 238], "900 K": [868, 670, 472, 273]}, "seebeck_coefficient_with_scattering_by_density_of_states_microvolt_per_K": {"300 K": [796, 597, 398, 197], "600 K": [828, 629, 430, 229], "900 K": [856, 658, 459, 259]}, "seebeck_coefficient_by_axis_microvolt_per_K": {"best conducting": {"300 K": [793, 595, 396, 193], "600 K": [824, 625, 427, 225], "900 K": [851, 653, 454, 254]}, "second": {"300 K": [807, 608, 410, 217], "600 K": [895, 696, 498, 302], "900 K": [934, 735, 537, 339]}, "third": {"300 K": [972, 774, 576, 383], "600 K": [978, 779, 580, 378], "900 K": [978, 780, 581, 381]}}, "conductivity_over_relaxation_time_1e18_per_ohm_m_s": {"300 K": [0.0037, 0.037, 0.37, 3.4], "600 K": [0.0021, 0.021, 0.21, 2.0], "900 K": [0.0014, 0.014, 0.14, 1.3]}, "conductivity_over_relaxation_time_by_axis_1e18_per_ohm_m_s": {"best conducting": {"300 K": [0.01, 0.1, 1.0, 9.5], "600 K": [0.0056, 0.056, 0.55, 5.2], "900 K": [0.0034, 0.034, 0.34, 3.2]}, "second": {"300 K": [0.00074, 0.0074, 0.073, 0.67], "600 K": [0.00058, 0.0058, 0.058, 0.57], "900 K": [0.00051, 0.0051, 0.051, 0.5]}, "third": {"300 K": [8.7e-05, 0.00087, 0.0088, 0.097], "600 K": [0.00019, 0.0019, 0.019, 0.2], "900 K": [0.00022, 0.0022, 0.023, 0.23]}}, "fermi_level_below_the_valence_band_top_eV": {"300 K": [-0.2, -0.14, -0.08, -0.01], "600 K": [-0.44, -0.32, -0.2, -0.08], "900 K": [-0.7, -0.52, -0.34, -0.16]}, "conductivity_mass_in_electron_masses": {"300 K": [7.7, 7.7, 7.7, 8.2], "600 K": [13, 13, 13, 14], "900 K": [21, 21, 21, 22]}, "seebeck_mass_in_electron_masses": {"300 K": [10, 10, 10, 9.3], "600 K": [7.0, 7.0, 7.0, 6.6], "900 K": [6.1, 6.1, 6.1, 5.9]}, "highest_power_factor_over_relaxation_time_1e10_W_per_m_K2_s": {"300 K": 13, "600 K": 11, "900 K": 9.6}, "doping_at_that_power_factor_per_cm3": {"300 K": 1e+21, "600 K": 1e+21, "900 K": 1e+21}, "seebeck_coefficient_at_that_power_factor_microvolt_per_K": {"300 K": 196, "600 K": 238, "900 K": 273}, "gap_of_these_bands_eV": 8.19}, "ground_state": {"method": "r²SCAN", "program": "dft", "energy_above_hull_meV_per_atom": 0, "magnetic_order": "none"}, "notes_on_the_results": {"notes": ["The holes are so heavy that they may hop rather than move in bands, which the calculation assumes.", "The bands have a gap of 8.19 eV, against a gap of 8.19 eV without spin–orbit coupling.", "Within 0.3 eV of their top, the valence bands have maxima at Γ (one valley), at the zone-boundary point k = (0, 0.5, 0) (one valley), at Γ (one valley, 0.09 eV lower), at the zone-boundary point k = (0.5, 0, −0.5) (one valley, 0.10 eV lower) and further off at other points. Here k is in the reciprocal axes of the conventional cell. Valleys with a barrier of under 15 meV between them count as one. Where two bands cross, the interpolation can make the crossing look like a valley.", "The sums count the calculated bands' states within 1.2 eV of the band edges, with BoltzTraP2's limit on the Fermi function's argument (fd._FD_XMAX) set to 60. For the second set, our script finds the mean squared velocity at each energy in bins of 0.005 meV, on up to eight randomly shifted k-meshes.", "BoltzTraP2 interpolated the bands from 774 k-points that symmetry leaves distinct, and misses further points near the edges by about 1 meV. The crystal's lattice planes lie up to 11.7 Å apart, so each k-point near a band edge was put on a line of 16 across the zone, at right angles to those planes. As a check, the sums were repeated with lines of half as many, and with a Fourier series that is smoother from one line to the next, each time with other random shifts. That changes the given tables of Seebeck coefficients and conductivities by 5% or less, with a coefficient's size taken as at least 86 μV/K and at most 500.", "The values without an axis are for grains of all orientations side by side. In so low a symmetry the axes are the conductivity's principal ones, which are found anew at each doping and temperature. It can conduct under 5% as well along the third as it does at best, so the coefficient there is of little use.", "The highest power factor is sought among the dopings of 10¹⁷ to 10²¹ per cm³ that give the coefficient the carriers' own sign, and leave the Fermi level within 0.5 eV of the gap. At 300, 600 and 900 K it is still rising at one of those limits."]}, "run_times": {"this_property": ["r²SCAN+SOC single point with band energies, 3 runs (32 atoms, 24 k-points): from 58 s (bands at 13 k-points) to 3.0 min (bands at 138 k-points) on 16 vCPUs (Intel Xeon), summing to 5.5 min.", "r²SCAN+SOC single point with band energies, 4 runs (32 atoms, 24 k-points): from 4.1 min (bands at 156 k-points) to 5.3 min (bands at 155 k-points) on 16 vCPUs (Intel Xeon), summing to 18 min.", "BoltzTraP2, band interpolation and Boltzmann transport, 3 runs (32 atoms, 42 bands): from 84 s (424 irreducible k-points) to 1.7 min (774 irreducible k-points) on 4 vCPUs (Intel Xeon), summing to 4.6 min.", "BoltzTraP2, band interpolation and search for valleys (32 atoms, 42 bands, 157 irreducible k-points): 3 s on 4 vCPUs (Intel Xeon).", "Together these used 6.6 vCPU-hours."]}}